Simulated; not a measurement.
{"formula": "TlNpSnBr6", "space_group": "P-31c", "property": "magnetic ground state among collinear orders", "method": {"name": "r²SCAN+U (U = 1 eV on Np)", "program": "dft", "known_error": "Our tests don't give its error for the magnetic order of a compound of Np or Pu, and it can choose the wrong order, or give one to a crystal that really has none."}, "notes": ["The moments are spins alone, and a site's is that within a sphere whose radius is about 0.4 of its atom's shortest bond.", "The values with spin–orbit coupling rest on a further run, with no atom moved and the spins started along c. All the others leave it out. A small change in an actinide's spin doesn't show that the coupling matters little.", "The moments on neptunium are the spins alone, without the orbital moment, which opposes the spin and is usually as large or larger. The real moments on neptunium, and their order, may be quite different, or they may vanish.", "With spin–orbit coupling a gap in r²SCAN+U is usually too narrow, so it needn't be nearer the real one than the gap without."], "caution": "Some of these results are doubtful; see the notes after them.", "values": {"magnetic_order": "ferromagnetic", "kind_of_order_is_decided_in_this_method": false, "net_moment_μB_per_formula_unit": 4.0, "magnetisation_T": 0.13, "site_moments_μB": {"Np": 3.78}, "with_spin_orbit": {"sizes_of_spin_moments_μB": {"Np": 3.65}, "net_spin_moment_μB_per_formula_unit": 3.88}, "without_it_on_the_same_k_points": {"sizes_of_spin_moments_μB": {"Np": 3.78}, "net_spin_moment_μB_per_formula_unit": 4.0}}, "structure": {"cell": {"a": 7.613, "c": 14.094}, "sites": [["Tl", "2b", 0, 0, 0], ["Np", "2c", "1/3", "2/3", 0.25], ["Sn", "2d", "2/3", "1/3", 0.25], ["Br", "12i", 0.0072, 0.3698, 0.1306]], "relaxed_in": "r²SCAN+U (U = 1 eV on Np)", "starting_structure": "a calculated one from the Alexandria database"}, "ground_state": {"method": "r²SCAN+U", "program": "dft", "energy_above_hull_meV_per_atom": 36}, "notes_on_the_results": {"notes": ["The magnetic order is undecided, since the lowest states are too close to rank with confidence. One of them has opposed spins and no net moment, and the values are for another. The spins lie 7.6 Å or more apart and hardly couple, so they would be paramagnetic at all but the lowest temperatures.", "This is the lowest state found from six collinear starts. The gap depends on the order: in r²SCAN+U and on the same k-points, another state, with opposed spins and no net moment, has a gap that is 0.09 eV wider.", "The electrons with a U may settle in several states, and this is the lowest that a search found in this cell. A run that starts from free atoms' orbitals, with high parallel spins, ends instead in another insulating state. That lies 7 meV per atom above the lowest state that a search of the orbitals finds, with both on a starting guess that a learned potential had relaxed and DFT hadn't."]}}